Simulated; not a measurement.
{"material": "amorphous SiO₂/largely crystalline HfO₂ with an oxide layer of Ba, at 3.6×10¹⁴ cations/cm²", "family": "thinner and thicker dipole layers between amorphous silica and largely crystalline hafnia", "design": {"dopant": "Ba", "codopant": null, "share": 50, "cations": 4}, "added_cations_1e14_per_cm2": {"Ba": 3.63}, "method": "Learned potentials made this structure. NEP89 quenched the two films, and PET-MAD relaxed them, and then, with every mass set to 25 u, melted the middle of the stack at 5000 K, held it at 3200 K for 4.5 ps, cooled it to 1400 K in 9 ps and then to 100 K, and relaxed it. r²SCAN at 500 eV (PAW, Γ point, dipole correction) then relaxed it for up to 12 steps, towards 0.12 eV/Å. Atoms tagged 0 stayed where the potentials put them, and those tagged 2 moved as one body. The undoped stacks' and crystalline oxides' values were calculated beforehand in the DFT code, with the same PAW files. A threshold shift is the vacuum step of a blank, which is the same stack with a layer of HfO₂, less this stack's. The blank's layer has as many cations as this one. What HSE06 adds to the blank is taken from a blank with eight. No cell was tested for whether bonds still join the silica to the hafnia.", "check_against_measurements": "At this dose the method failed its check. With La, Al and Y, mean shifts from the blank were 0.165 V off, where predicting no shift gives 0.166, though the three came out in the measured order. From the stack with no layer, which wasn't the check's zero, they were 0.05 V off. The measured values were interpolated or scaled from other doses, and the other elements and quantities are unchecked at this one. No measured shift was compared for Ba.", "limits": "There is no silicon channel, gate metal or fixed charge, and the layer was put at the interface by hand. The potentials have no explicit long-range electrostatics. PET-MAD's energies favour large dipoles more than r²SCAN's do, so it probably exaggerates differences between layers. The slab's free faces can set its gap. The melt's height is fixed by an assumed volume for each oxide, which the added thickness mostly repeats.", "note": "This is one small glass. Its step scatters from glass to glass by 0.6 to 1.2 V, depending on the layer, so only the mean of many is a prediction. A state's shares are as the DFT code divides it among the atoms, and another division would give other shares.", "zero_of_the_shifts": "The blank only adds HfO₂ to HfO₂, which should shift nothing, yet its vacuum step lies 0.21 ± 0.05 V from that of the stack with no layer, for an unknown cause. So the zero of these shifts is unsure by about that much, and those from the blank were mostly more negative than the measured ones.", "threshold_shift_of_all_cells_V": {"mean": -0.871, "standard_error": 0.087, "cells": 127, "mean_from_the_stack_with_no_layer": -0.658}, "r2SCAN": {"vacuum_step_hafnia_less_silica_eV": 0.155, "slab_gap_eV": 3.688, "highest_filled_state_shares": {"Si": 0.0, "O": 0.95, "Hf": 0.05, "Ba": 0.0}, "lowest_empty_state_shares": {"Si": 0.08, "O": 0.62, "Hf": 0.13, "Ba": 0.16}, "threshold_shift_V": -1.557, "largest_force_left_eV_per_angstrom": 0.06, "dopants": {"Ba": {"effective_coordination_number": 5.92, "oxygen_bond_angstrom": 2.713, "share_of_its_oxygens_on_Si": 0.45, "share_of_its_oxygens_on_Hf": 0.7}}, "Si_O_Si_bridges": 45, "oxygens_on_one_Si": 6, "O_O_bonds": 0}, "structure_from_the_learned_potentials": {"cell_angstrom": [10.5, 10.5, 28.0], "elements": "Si O O Si Si Si Si O O Si Si O Si O O O O O O Si O O Si O O O O Si O Si O Si O O O O O O Si O O O Si O Si O Si Si O Si O Si Si O O Si O O O O O O O Si O Si O O O O O O O O O Hf Hf Hf O O O Hf O Hf O Hf O Hf Hf Hf O O O Hf O O Hf Hf O O Hf Hf O O O Hf O O Hf O O Hf O O O O O Hf Hf O O Hf O O Hf O O Hf Hf O O O O O O O O O O O Hf O O O Ba O O Ba O O Ba Ba", "tags": "00011000001101010111011001100101111101110100111110001101111001001010101012121222221222212211211211212121112211121121212211221222211121121121112211111111", "positions_angstrom": [[0.76, 0.581, 5.816], [4.452, 4.374, 7.982], [8.65, 3.185, 6.705], [4.202, 3.931, 13.861], [10.268, 4.871, 10.275], [4.683, 7.5, 6.515], [5.706, 1.906, 5.908], [0.191, 9.733, 6.522], [2.17, 0.05, 5.163], [8.631, 1.666, 6.116], [6.329, 6.697, 10.568], [4.769, 7.16, 10.277], [9.533, 9.768, 7.665], [8.423, 2.444, 12.84], [4.379, 6.017, 5.902], [1.157, 4.155, 10.811], [1.183, 1.844, 6.741], [1.754, 0.05, 10.723], [9.236, 4.591, 11.506], [8.55, 0.87, 12.459], [5.341, 3.475, 5.644], [5.797, 10.468, 9.476], [5.448, 3.798, 11.108], [3.704, 10.429, 7.418], [3.813, 7.754, 7.871], [4.447, 0.374, 11.661], [0.068, 6.451, 10.103], [9.352, 4.511, 7.309], [2.787, 3.875, 6.005], [1.734, 3.468, 12.167], [4.206, 8.718, 5.525], [9.411, 3.744, 12.889], [10.271, 9.994, 9.073], [9.242, 4.812, 14.085], [8.861, 10.41, 13.712], [7.104, 0.292, 11.843], [7.197, 1.58, 5.366], [6.849, 7.442, 11.891], [3.257, 4.307, 9.069], [6.336, 5.057, 10.694], [8.646, 0.603, 7.358], [3.96, 3.925, 10.466], [1.56, 3.396, 6.952], [2.054, 3.38, 8.498], [3.432, 7.216, 9.363], [2.767, 4.31, 13.097], [0.978, 7.421, 11.064], [3.056, 0.957, 10.916], [2.287, 7.984, 10.239], [7.62, 7.162, 7.664], [9.89, 1.242, 5.123], [4.726, 0.668, 8.448], [5.888, 0.784, 10.895], [2.554, 2.126, 11.865], [8.622, 8.436, 7.661], [0.186, 10.176, 10.598], [7.192, 6.949, 9.21], [3.666, 1.374, 9.478], [5.3, 3.724, 12.7], [9.582, 4.357, 8.905], [0.354, 4.46, 6.673], [0.004, 8.742, 11.333], [4.675, 0.869, 5.188], [4.265, 4.461, 6.357], [9.709, 0.742, 11.323], [3.661, 10.243, 5.793], [2.69, 5.8, 9.167], [8.454, 5.859, 7.08], [1.104, 6.779, 12.504], [5.608, 1.663, 7.525], [6.076, 2.367, 10.635], [6.298, 7.531, 6.777], [1.625, 8.523, 15.526], [6.532, 1.544, 22.875], [7.614, 8.29, 18.641], [5.094, 1.543, 21.349], [8.176, 0.324, 15.652], [10.35, 5.038, 21.345], [6.207, 10.292, 21.062], [8.977, 5.037, 22.813], [3.681, 6.798, 20.87], [10.344, 1.542, 21.346], [0.316, 4.33, 16.357], [5.092, 8.544, 21.355], [3.679, 10.296, 20.867], [7.68, 10.291, 22.447], [8.939, 3.282, 20.862], [3.979, 6.743, 18.665], [7.682, 6.79, 22.448], [7.683, 3.287, 22.445], [3.409, 5.107, 17.348], [5.274, 7.049, 17.042], [3.721, 8.548, 22.827], [1.199, 5.192, 17.892], [7.769, 5.42, 17.429], [8.932, 6.792, 20.863], [3.752, 10.468, 18.65], [8.944, 10.238, 18.781], [1.28, 8.543, 22.874], [10.231, 5.239, 19.227], [2.43, 6.792, 22.452], [8.738, 4.201, 15.993], [6.216, 3.291, 21.054], [10.048, 1.28, 19.14], [9.788, 9.994, 16.84], [3.858, 3.33, 18.688], [0.966, 3.29, 21.054], [6.538, 5.038, 22.875], [5.031, 1.643, 16.145], [4.761, 10.137, 16.838], [7.324, 0.206, 17.562], [2.432, 3.29, 22.448], [6.376, 0.822, 14.902], [2.083, 7.104, 18.216], [0.959, 6.792, 21.061], [4.769, 8.649, 19.076], [0.957, 10.293, 21.061], [8.915, 6.718, 18.65], [2.428, 10.294, 22.451], [8.973, 8.542, 22.818], [10.193, 6.849, 17.091], [6.287, 8.828, 17.288], [3.723, 1.543, 22.824], [3.688, 3.289, 20.866], [5.698, 5.084, 16.504], [6.208, 6.793, 21.064], [1.286, 5.04, 22.874], [10.344, 8.543, 21.347], [5.099, 5.04, 21.35], [0.422, 3.132, 13.05], [6.922, 4.36, 15.207], [10.112, 8.537, 19.179], [8.929, 10.293, 20.86], [4.963, 5.068, 19.253], [4.813, 1.568, 19.315], [6.533, 8.542, 22.877], [3.373, 1.702, 17.354], [8.829, 2.224, 15.983], [1.28, 1.546, 22.876], [5.5, 3.235, 17.248], [0.856, 8.603, 17.262], [1.89, 3.518, 18.665], [3.726, 5.041, 22.819], [8.973, 1.537, 22.82], [5.516, 9.096, 13.627], [4.47, 5.226, 14.794], [1.94, 10.025, 18.196], [0.872, 1.744, 16.955], [4.028, 2.571, 14.711], [7.247, 8.786, 15.53], [1.966, 6.232, 14.795], [9.028, 7.526, 13.358]]}, "structure_after_r2SCAN": {"cell_angstrom": [10.5, 10.5, 28.0], "elements": "Si O O Si Si Si Si O O Si Si O Si O O O O O O Si O O Si O O O O Si O Si O Si O O O O O O Si O O O Si O Si O Si Si O Si O Si Si O O Si O O O O O O O Si O Si O O O O O O O O O Hf Hf Hf O O O Hf O Hf O Hf O Hf Hf Hf O O O Hf O O Hf Hf O O Hf Hf O O O Hf O O Hf O O Hf O O O O O Hf Hf O O Hf O O Hf O O Hf Hf O O O O O O O O O O O Hf O O O Ba O O Ba O O Ba Ba", "tags": "00011000001101010111011001100101111101110100111110001101111001001010101012121222221222212211211211212121112211121121212211221222211121121121112211111111", "positions_angstrom": [[0.76, 0.581, 5.816], [4.452, 4.374, 7.982], [8.65, 3.185, 6.705], [4.04, 3.826, 13.836], [10.202, 4.886, 10.293], [4.683, 7.5, 6.515], [5.706, 1.906, 5.908], [0.191, 9.733, 6.522], [2.17, 0.05, 5.163], [8.631, 1.666, 6.116], [6.337, 6.667, 10.567], [4.774, 7.147, 10.271], [9.533, 9.768, 7.665], [8.338, 2.41, 12.801], [4.379, 6.017, 5.902], [1.07, 4.117, 10.767], [1.183, 1.844, 6.741], [1.726, -0.0, 10.661], [9.158, 4.605, 11.508], [8.462, 0.822, 12.495], [5.341, 3.475, 5.644], [5.767, 10.459, 9.481], [5.398, 3.781, 11.142], [3.704, 10.429, 7.418], [3.813, 7.754, 7.871], [4.378, 0.386, 11.632], [0.047, 6.451, 10.105], [9.352, 4.511, 7.309], [2.787, 3.875, 6.005], [1.611, 3.442, 12.129], [4.206, 8.718, 5.525], [9.264, 3.75, 12.891], [10.209, 9.986, 9.102], [8.945, 4.729, 14.122], [8.634, 10.403, 13.805], [7.045, 0.26, 11.821], [7.197, 1.58, 5.366], [6.854, 7.428, 11.867], [3.254, 4.302, 9.07], [6.293, 5.035, 10.73], [8.646, 0.603, 7.358], [3.921, 3.9, 10.468], [1.56, 3.396, 6.952], [2.054, 3.38, 8.498], [3.431, 7.204, 9.368], [2.683, 4.281, 12.988], [0.975, 7.374, 11.096], [2.992, 0.952, 10.873], [2.291, 7.947, 10.267], [7.62, 7.162, 7.664], [9.89, 1.242, 5.123], [4.726, 0.668, 8.448], [5.836, 0.79, 10.9], [2.392, 2.08, 11.814], [8.622, 8.436, 7.661], [0.152, 10.125, 10.631], [7.183, 6.898, 9.191], [3.637, 1.378, 9.447], [5.203, 3.664, 12.727], [9.582, 4.357, 8.905], [0.354, 4.46, 6.673], [0.02, 8.7, 11.376], [4.675, 0.869, 5.188], [4.265, 4.461, 6.357], [9.684, 0.65, 11.427], [3.661, 10.243, 5.793], [2.688, 5.794, 9.146], [8.454, 5.859, 7.08], [1.139, 6.701, 12.512], [5.608, 1.663, 7.525], [6.036, 2.365, 10.639], [6.298, 7.531, 6.777], [0.618, 8.062, 15.346], [5.943, 1.236, 22.851], [7.054, 8.027, 18.584], [4.505, 1.235, 21.325], [7.679, 0.197, 15.677], [9.761, 4.73, 21.321], [5.617, 9.984, 21.038], [8.388, 4.729, 22.789], [3.092, 6.49, 20.846], [9.755, 1.234, 21.322], [-0.082, 4.048, 16.348], [4.503, 8.236, 21.331], [3.09, 9.988, 20.843], [7.09, 9.983, 22.423], [8.35, 2.975, 20.838], [3.435, 6.46, 18.63], [7.093, 6.482, 22.423], [7.094, 2.98, 22.421], [2.86, 4.816, 17.341], [4.772, 6.772, 17.049], [3.132, 8.24, 22.803], [0.668, 4.9, 17.932], [7.229, 5.122, 17.485], [8.343, 6.485, 20.839], [3.198, 10.147, 18.598], [8.351, 9.956, 18.773], [0.691, 8.235, 22.85], [9.656, 4.931, 19.212], [1.84, 6.485, 22.428], [8.327, 4.06, 15.999], [5.626, 2.983, 21.03], [9.478, 0.973, 19.129], [9.218, 9.738, 16.838], [3.324, 3.034, 18.658], [0.377, 2.982, 21.03], [5.949, 4.731, 22.851], [4.509, 1.38, 16.101], [4.232, 9.854, 16.796], [6.765, -0.02, 17.534], [1.842, 2.982, 22.424], [5.909, 0.601, 14.865], [1.539, 6.835, 18.092], [0.37, 6.484, 21.037], [4.194, 8.36, 19.051], [0.368, 9.986, 21.037], [8.331, 6.431, 18.683], [1.838, 9.986, 22.427], [8.384, 8.234, 22.794], [9.56, 6.495, 17.091], [5.773, 8.567, 17.186], [3.133, 1.235, 22.799], [3.099, 2.981, 20.842], [5.31, 4.809, 16.586], [5.618, 6.485, 21.04], [0.697, 4.732, 22.85], [9.754, 8.235, 21.323], [4.51, 4.732, 21.326], [0.311, 3.216, 13.071], [6.529, 4.146, 15.226], [9.548, 8.238, 19.13], [8.34, 9.985, 20.836], [4.431, 4.781, 19.209], [4.233, 1.252, 19.272], [5.944, 8.234, 22.853], [2.84, 1.442, 17.266], [8.345, 2.077, 16.013], [0.691, 1.238, 22.852], [4.994, 2.937, 17.219], [0.209, 8.275, 17.218], [1.363, 3.224, 18.679], [3.137, 4.733, 22.795], [8.384, 1.229, 22.796], [5.352, 8.856, 13.373], [4.175, 5.085, 14.834], [1.419, 9.685, 18.001], [0.323, 1.471, 17.005], [3.729, 2.445, 14.61], [6.808, 8.59, 15.483], [1.618, 5.8, 14.867], [9.149, 7.636, 13.659]]}, "run_times": ["melt and quench of 2 cells with the learned potential PET-MAD, 64 runs (152 atoms): 2,449 to 5,325 s each on 4 vCPUs (AMD EPYC, Intel Xeon).", "r²SCAN relaxation, 127 runs (152 atoms): 85 to 1,193 s each on 16 vCPUs (AMD EPYC, Intel Xeon).", "HSE06 single point, 4 runs (152 atoms): 328 to 542 s each on 16 vCPUs (AMD EPYC)."]}